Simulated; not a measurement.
{"formula": "InAs", "space_group": "F-43m", "property": "point defect", "of": {"defect": "B on As's site"}, "method": {"name": "r²SCAN+rVV10 supercell at one k-point, searched from several starting structures in PBEsol, corrected for its size, and set against HSE06's band edges, with the energies of the states that are stable or nearly so from a larger supercell of 128 atoms", "program": "VASP 6.6.1, with our DFT code for the band edges and the permittivity, and pydefect 0.10.1 for the correction", "known_error": "This sort of defect wasn't checked systematically, but donors' levels deeper than 0.1 eV were 0.4 eV from measured ones on average, and anion vacancies' 0.6 eV; formation energies were 0.5 eV off for Schottky and Frenkel pairs, nearly all in halides, and a like calculation of neutral oxygen vacancies was 0.8 eV off; those tests had no larger supercell. This method failed a later check on impurities in Ge, which was that check's only host with a gap under 1 eV. It missed 7 of 21 measured levels, and we allowed at most a fifth. With each missed one put at a band edge, it was off by 24% of the gap on average, and a guess of mid-gap by 23%. That leaves out 9 more, which it hadn't settled or hadn't been run for."}, "notes": ["Charges from 0 to −2 were calculated, in a supercell of 54 atoms whose images lie 12.9 Å apart. There, at one mean-value k-point, away from Γ, VASP relaxed nine defect structures with PBEsol, and then, with r²SCAN+rVV10, the best at each charge that the defect held. A relaxation stops, often at its first step in the second functional, once it is predicted to gain under 4 meV more in the first or 8 meV in the second, and that gain is counted. One that runs out of steps may have up to 50 meV left. The size correction (after Kumagai and Oba) uses a static permittivity of 14.9, from our DFT code's perturbation theory with r²SCAN. That functional gives this crystal a direct gap of only 0.15 eV, so the permittivity is a rough one, from a coarse k-mesh that avoids the points of high symmetry."], "caution": "Some of these results are doubtful; see the notes after them.", "values": {"host_band_gap_eV": 0.43, "stable_charges": [0, -1, -2], "further_charges_may_be_stable": true, "transition_levels": [{"charges": "0/-1", "above_valence_band_eV": 0.1, "below_conduction_band_eV": 0.32, "kind": "probably a shallow acceptor"}, {"charges": "-1/-2", "above_valence_band_eV": 0.3, "below_conduction_band_eV": 0.13}], "formation_energy_with_fermi_level_at_valence_band_top_eV": {"0": 3.02, "-1": 3.13, "-2": 3.42}, "formation_energy_with_fermi_level_in_mid_gap_eV": 2.91, "growth_for_these_energies": {"favours_the_defect": "most", "chemical_potentials_from_elements_at_0_K_eV": {"B": -0.13, "As": -0.72}, "in_equilibrium_with": ["elemental In", "solid B₆As from the Materials Project"]}, "unpaired_electrons": {"0": 0, "-1": 1, "-2": 0}}, "structure": {"cell": {"a": 6.082}, "sites": [["In", "4a", 0, 0, 0], ["As", "4c", 0.25, 0.25, 0.25]], "relaxed_in": "r²SCAN+rVV10", "starting_structure": "a measured one from the Crystallography Open Database"}, "ground_state": {"method": "r²SCAN+rVV10", "program": "our DFT code", "energy_above_hull_meV_per_atom": 0, "magnetic_order": "none"}, "notes_on_the_results": {"notes": ["Aligned by the mean electrostatic potential, HSE06's valence-band top lies 0.14 eV below r²SCAN+rVV10's, and its conduction-band bottom 0.15 eV above r²SCAN+rVV10's, whose gap is 0.13 eV with the supercell's settings. Unless it is said below, a deep level stays put while those edges move, so its depth changes by that edge's shift.", "With r²SCAN+rVV10, VASP also relaxed the states that are stable or nearly so in a larger supercell, of 128 atoms whose images lie 17.2 Å apart, and corrected them likewise. That changed their energies by +0.08 eV at 0, +0.04 eV at −1 and −0.03 eV at −2. The results include those changes, while the structures and any other state's energy are the first cell's. Counting from the valence-band top, the first cell alone gave (0/−1) at 0.14 eV; (−1/−2) at 0.37 eV.", "At a charge of 0 and −1 the hole has a wide orbital made of the band's own states, so that hole's energy is counted from the valence-band top, and moves with it from r²SCAN to HSE06.", "At a charge of −2, it has 4 In at 2.26 Å, where As had 4 In at 2.63 Å. At a charge of −1, with one unpaired electron, it has 4 In at 2.27 Å, where As had 4 In at 2.63 Å. At a charge of 0, it has 4 In at 2.26 to 2.31 Å, where As had 4 In at 2.63 Å.", "No run was made at a positive charge, since the search stops where PBEsol shows no level of the defect's own for more holes, so such a state isn't ruled out. That near the conduction-band bottom, and at so high a charge, (−1/−2) may not lie in the gap at all, given the error of the correction for the cell's size.", "The level (0/−1) is probably shallow, since nearly all of its depth is the correction for the cell's size. The charge −1 is stable by only 0.10 eV, which is within this method's error, so it may not be stable at all. Only the nearest neighbours are listed, so longer bonds may be left out.", "This defect has settled charges or levels only in r²SCAN+rVV10, so no other functional confirms them.", "The remaining notes are on the crystal's structure and ground state.", "In r²SCAN+rVV10, a gap as narrow as this crystal's is often half the real one, or less."]}, "run_times": {"this_property": ["Our DFT code, r²SCAN single point, 2 runs (2 atoms): 2 s (6×6×6 k-mesh) and 6 s (9×9×9 k-mesh) on 4 vCPUs (AMD EPYC 9R45).", "Our DFT code, r²SCAN single point with band energies, 4 runs (2 atoms, 7×7×7 k-mesh): from 3 s (bands at 2 k-points) to 5 s (bands at 4 k-points) on 4 vCPUs, summing to 16 s.", "Our DFT code, HSE06 single point with band energies, 2 runs (2 atoms, 7×7×7 k-mesh): 5 s (bands at 1 k-point) and 17 s (bands at 2 k-points) on 16 vCPUs (AMD EPYC).", "Our DFT code, r²SCAN DFPT permittivity and Born charges with their ground state (2 atoms, 5×5×5 k-mesh): 16 s on 4 vCPUs (Intel Xeon Platinum 8488C).", "Our DFT code, r²SCAN DFPT Γ-point phonons with their ground state (2 atoms, 5×5×5 k-mesh): 31 s on 4 vCPUs (Intel Xeon Platinum 8259CL).", "pydefect, finite-size charge corrections, 10 runs: 2 to 3 s each on 4 vCPUs (AMD EPYC), summing to 28 s.", "Its runs, timed or not, include those on the perfect crystal, and any on an element, but not those behind its hull of competing phases."]}}